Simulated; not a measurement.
{"formula": "CsNaLiBr3", "space_group": "Cmcm", "property": "band gap", "method": {"name": "HSE06, without phonons or spin–orbit coupling, but for the values that name the coupling", "program": "dft"}, "notes": ["The change that spin–orbit coupling makes to the gap is from HSE06 made self-consistent with it."], "values": {"band_gap_eV": 5.77, "gap_type": "direct", "valence_top_at": "Γ", "conduction_bottom_at": "Γ", "least_direct_gap_eV": 5.77, "band_gap_with_spin_orbit_eV": 5.59, "least_direct_gap_with_spin_orbit_eV": 5.59}, "structure": {"cell": {"a": 4.378, "b": 15.259, "c": 10.993}, "sites": [["Cs", "4c", 0, 0.2603, 0.25], ["Na", "4a", 0, 0, 0], ["Li", "4c", 0, 0.5374, 0.25], ["Br", "4c", 0, 0.9493, 0.25], ["Br", "8f", 0, 0.3738, 0.56]], "relaxed_in": "r²SCAN+rVV10", "starting_structure": "a guess, made by putting other elements into another crystal's structure, and relaxing or resizing it with learned potentials"}, "ground_state": {"method": "r²SCAN+rVV10", "program": "dft", "energy_above_hull_meV_per_atom": 4, "band_gap_eV": 5.21, "magnetic_order": "none"}, "notes_on_the_results": {"on_the_method": {"known_error": "In our tests on ten ionic halides to which it gave 4 to 6 eV, HSE06 was 1.1 to 2.6 eV narrower than the measured band gap."}}, "run_times": {"this_property": ["HSE06 single point with band energies, 2 runs (12 atoms): 9 s (12 k-points, bands at 4 k-points) and 12 s (20 k-points, bands at 5 k-points) on 16 vCPUs (AMD EPYC).", "r²SCAN+SOC single point with band energies (12 atoms, 24 k-points, with a search for the band edges over many further k-points): 13 s on 16 vCPUs (AMD EPYC).", "HSE06+SOC single point (12 atoms, 12 k-points): 30 s on 16 vCPUs (AMD EPYC).", "r²SCAN single point, 2 runs (12 atoms): 10 s (48 k-points) and 12 s (120 k-points) on 4 vCPUs (Intel Xeon).", "r²SCAN single point with band energies (12 atoms, 48 k-points, bands at 49 k-points): 8 s on 16 vCPUs (AMD EPYC).", "r²SCAN single point with band energies (12 atoms, 48 k-points, bands at 4 k-points): 10 s on 4 vCPUs (Intel Xeon).", "Together these used 21 vCPU-minutes."]}}